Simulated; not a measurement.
{"formula": "Cu2GaAlSe4", "space_group": "I-4", "property": "piezoelectric response", "method": {"name": "r²SCAN, from the Berry phases and stresses of strained cells, the Born charges and the vibrations at Γ, at 0 K", "program": "dft", "known_error": "In our tests of r²SCAN on three crystals like wurtzite, d₃₃ was 2 to 20% from the measured one, and a soft crystal's coefficients, or those whose electrons' and atoms' parts largely cancel, can be much further off."}, "notes": ["The coefficients are the independent ones of one domain, in Voigt's notation, with x along a and y in the plane of a and b. e is for a held strain, and d for a free crystal.", "The remaining notes are on the crystal's structure and ground state.", "r²SCAN puts Cu's and Ag's filled d levels too high, so such a compound's gap is typically 0.6 to 1.1 eV too narrow, and can close."], "caution": "Some of these results are doubtful; see the notes after them.", "structure": {"cell": {"a": 5.603, "c": 11.067}, "sites": [["Cu", "2a", 0, 0, 0], ["Cu", "2c", 0, 0.5, 0.25], ["Ga", "2b", 0, 0, 0.5], ["Al", "2d", 0, 0.5, 0.75], ["Se", "8g", 0.2483, 0.2494, 0.8741]], "relaxed_in": "r²SCAN", "starting_structure": "a calculated one from the Materials Project"}, "values": {"largest_longitudinal_e_C_per_m2": 0.04, "largest_longitudinal_d_pC_per_N": 0.5, "largest_shear_d_pC_per_N": 1.0, "size_of_hydrostatic_d_pC_per_N": 0.0, "largest_longitudinal_g_mV_m_per_N": 5.7, "largest_thickness_coupling_k2_percent": 0.0, "largest_shear_thickness_coupling_k2_percent": 0.0, "largest_clamped_film_e31f_C_per_m2": 0.05, "largest_harvesting_figure_GPa": 0.0, "e_C_per_m2": {"e14": -0.02, "e15": 0.04, "e31": 0.01, "e36": -0.01}, "d_pC_per_N": {"d14": -0.5, "d15": 0.8, "d31": 0.4, "d36": -0.2}, "elastic_constants_GPa": {"C11": 97.2, "C12": 56.5, "C13": 58.5, "C33": 98.3, "C44": 43.5, "C66": 43.3, "C16": -0.2}}, "ground_state": {"method": "r²SCAN", "program": "dft", "energy_above_hull_meV_per_atom": 1, "magnetic_order": "none"}, "notes_on_the_results": {"notes": ["The longitudinal e is largest in size along (x, y, z) = (0.22, 0.79, 0.58), at −0.04 C/m². Of that, +0.37 comes from the electrons with the atoms held, and −0.41 from the atoms' shifts.", "A plate's most nearly longitudinal thickness vibration has a coupling k² of under 0.1%, however the plate is cut. A shear thickness vibration's k² is under 0.1% in any cut.", "In a film that its substrate holds in the plane, the transverse coefficient e₃₁,f, which is the charge on its faces for a stretch in the plane, is up to 0.05 C/m² in size, with the film's normal along (x, y, z) = (−0.33, 0.91, 0.24). The harvesting figure e₃₁,f²/ε is under 0.1 GPa.", "In size, the largest longitudinal d is 0.5 pC/N, along (x, y, z) = (0.19, 0.79, 0.58). The largest voltage coefficient g of a plate with electrodes on its faces, which is d over the free crystal's permittivity, both along its normal, is 5.7 mV m/N, along (x, y, z) = (0.20, 0.80, 0.57). The largest shear coefficient of any cut is 1.0 pC/N in size, with the field along (x, y, z) = (0.28, 0.96, 0.00), and the shear in a plane that contains the field. The crystal isn't polar, so an equal pressure on all sides gives no polarisation.", "No total e here reaches 0.1 C/m², and two programs' values can differ by 0.02 C/m², so e and the figures that follow from it are rough."]}, "run_times": {"this_property": ["r²SCAN DFPT Γ-point phonons, permittivity and Born charges with their ground state (8 atoms, 128 k-points, 1,008-point k-mesh for the field's response in a reduced basis): 8.7 min on 16 vCPUs (AMD EPYC).", "r²SCAN single point with Berry-phase polarisation (8 atoms, 8×8×8 k-mesh): 48 s on 4 vCPUs (AMD EPYC).", "r²SCAN single point with Berry-phase polarisation, 4 runs (8 atoms, 8×8×8 k-mesh): 27 to 50 s each on 16 vCPUs (AMD EPYC), summing to 2.8 min.", "Together these used 3.1 vCPU-hours."]}}